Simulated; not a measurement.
{"formula": "TiF3", "space_group": "C2/c", "property": "surface energy and band edges", "of": {"face": "(3 1 -1)", "termination": "2 F, with F at 0.54 Å beneath it as cut"}, "method": {"name": "r²SCAN+U (U = 1.4 eV on Ti) on a slab", "program": "dft"}, "notes": ["The cut breaks 9.4 Ti–F (1.93 to 1.98 Å) bonds per nm², for the two new faces together.", "In the slab, the orbitals that have a U started from the crystal's own filling. The free atoms were slightly shaken. The outer ions' other fillings weren't searched, and one may lie lower.", "The slab is bare and stoichiometric. A learned potential (PET-OMat) chose its cut and starting positions, from which r²SCAN+U relaxed it.", "The remaining notes are on the crystal's structure and ground state.", "In our tests on five chlorides and bromides, the gap in r²SCAN with a U was up to 1.5 eV too narrow. We have tested no fluoride, whose gap may be several eV too narrow.", "r²SCAN+U can choose the wrong magnetic order, or give one to a crystal that really has none.", "A U can give moments to a compound with one d electron that really has none, as it does the metal SrVO₃, and VO₂, whose ions really pair.", "With a U, an order of the d orbitals can distort a crystal far more than it really does."], "caution": "Some of these results are doubtful; see the notes after them.", "structure": {"cell": {"a": 8.957, "b": 5.312, "c": 5.487, "beta": 122.1}, "sites": [["Ti", "4c", 0.25, 0.25, 0], ["F", "4e", 0, 0.6457, 0.25], ["F", "8f", 0.2007, 0.051, 0.2444]], "relaxed_in": "r²SCAN+U (U = 1.4 eV on Ti)", "starting_structure": "a measured one from the Crystallography Open Database", "slab": {"atoms": 32, "thickness_A": 10.4, "surface_cell": {"a": 5.58, "b": 7.64, "gamma": 86.0}}}, "values": {"surface_energy_J_per_m2": null, "ionisation_energy_eV": null, "electron_affinity_eV": null}, "ground_state": {"method": "r²SCAN+U", "program": "dft", "energy_above_hull_meV_per_atom": 0, "magnetic_order": "ferromagnetic"}, "notes_on_the_results": {"notes": ["The slab, or the cell that it's set against, may not have kept the crystal's state of spins and orbitals. So its figures are unreliable, and none is given as a value.", "The remaining notes are on the crystal's structure and ground state.", "The crystal's relaxation began in space group R-3c with 8 atoms in the primitive cell, and didn't keep that symmetry."], "on_the_method": {"known_error": "None applies, since it gives no value."}}, "run_times": {"this_property": ["The learned potential PET-OMat, first guess at the structure, which DFT may not use (8 atoms): 7 s on 4 vCPUs (AMD EPYC).", "The learned potential PET-OMat, screening and relaxations of candidate slabs, 4 runs (at most 96 atoms): from 56 s (1 face) to 9.0 min (13 faces) on 16 vCPUs (AMD EPYC), summing to 14 min.", "r²SCAN+U relaxation in a fixed cell, 6 runs (spin-polarised): from 15 s (8 atoms, 120 k-points, 6 steps) to 3.9 min (48 atoms, 8 k-points, cell with vacuum, 16 steps) on 16 vCPUs (AMD EPYC), summing to 8.8 min.", "r²SCAN+U single point, 2 runs (8 atoms, spin-polarised): 21 s (112 k-points) and 23 s (120 k-points) on 4 vCPUs (AMD EPYC).", "r²SCAN+U single point, 4 runs (spin-polarised): from 10 s (16 atoms, 72 k-points) to 49 s (48 atoms, 12 k-points, cell with vacuum) on 16 vCPUs (AMD EPYC), summing to 1.8 min.", "r²SCAN+U single point with band energies (8 atoms, 4×4×4 k-mesh, bands at 1 k-point, spin-polarised): 10 s on 4 vCPUs (AMD EPYC).", "HSE06 single point with band energies (8 atoms, 4×4×4 k-mesh, bands at 2 k-points, spin-polarised): 27 s on 16 vCPUs (AMD EPYC).", "Together these used 6.8 vCPU-hours.", "These runs were for 3 cuts of its faces together."]}}